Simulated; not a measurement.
{"formula": "Hf2NiSi2", "space_group": "C2/m", "property": "relaxed structure and formation energy", "method": {"name": "r²SCAN", "program": "dft", "known_error": "On alloys and other crystals with few anions or none in our tests, it missed measured formation enthalpies by 0.05 eV per atom and volumes by 1.5% on average. Its competing phases and elements may have used any of our builds. Put on one zero, their energies agreed within 0.13 meV per atom in nine of ten, but about one magnetic run in fifty ended in another state."}, "notes": ["A learned potential took the relaxation's first steps, and DFT finished it. No distortion of lower symmetry was looked for, except any that an order of spins or orbitals brings, so the crystal may be unstable against one.", "The values with spin–orbit coupling rest on a further run, with no atom moved. All the others leave it out.", "The hull is built from a list of measured and predicted phases of these elements, in the same method. Most of those were relaxed by a learned potential and then loosely by DFT, which in a few left the potential's cell as it was.", "In our tests the cohesive energies of 22 transition metals missed by 0.4 eV per atom on average, and a compound carries its elements' errors in proportion.", "The states at the Fermi level are averaged over about 0.1 eV.", "A label such as Hf1 counts that element's sites, in the structure's order.", "The formation energy is relative to hcp Hf, ferromagnetic fcc Ni and diamond Si.", "Our list of phases has no other structure of this formula, so none was compared."], "values": {"formation_energy_eV_per_atom": -0.899, "energy_above_hull_meV_per_atom": 0, "cohesive_energy_eV_per_atom": 6.24, "band_gap_eV": 0.0, "states_at_fermi_level_per_eV_per_atom": 0.56, "unenhanced_sommerfeld_coefficient_mJ_per_K2_per_mol_of_atoms": 1.31, "density_g_per_cm3": 10.14, "volume_Å3_per_atom": 15.46, "magnetic_order": "none", "formation_energy_with_spin_orbit_eV_per_atom": -0.899, "band_gap_with_spin_orbit_eV": 0.0, "states_at_fermi_level_with_spin_orbit_per_eV_per_atom": 0.56, "dimensions_of_bonding": 3, "is_polar": false, "nearest_neighbours_Å": {"Ni–Si": 2.25, "Hf–Si": 2.68}, "neighbours": {"Hf1": "7 Si at 2.68 to 3.10 Å, 4 Ni (2 at 2.80, 1 at 2.82 and 1 at 3.00 Å) and 5 Hf at 3.28 to 3.54 Å", "Hf2": "6 Si (3 at 2.75, 1 at 2.77 and 2 at 2.84 Å), 2 Ni at 2.94 Å and 7 Hf at 3.24 to 3.54 Å", "Ni": "4 Si (2 at 2.25, 1 at 2.32 and 1 at 2.40 Å) and 6 Hf at 2.80 to 3.00 Å", "Si1": "3 Ni (2 at 2.25 and 1 at 2.40 Å), 1 Si at 2.49 Å and 6 Hf at 2.77 to 3.10 Å", "Si2": "1 Ni at 2.32 Å, 1 Si at 2.42 Å and 7 Hf (2 at 2.68, 3 at 2.75 and 2 at 2.84 Å)"}, "shortest_distances_of_other_pairs_Å": {"Ni–Ni": 3.2}, "lowest_mixture_of_other_formulas": [{"formula": "Hf3Ni2Si3", "space_group": "Cmcm", "share_of_atoms": 0.533, "formation_energy_eV_per_atom": -0.904, "structure_is_from": "the Materials Project"}, {"formula": "Hf3NiSi3", "space_group": "C2/m", "share_of_atoms": 0.467, "formation_energy_eV_per_atom": -0.889, "structure_is_from": "Alexandria"}], "energy_above_that_mixture_meV_per_atom": -2}, "structure": {"cell": {"a": 9.665, "b": 3.855, "c": 9.386, "beta": 117.85}, "sites": [["Hf", "4i", 0.0028, 0, 0.1761], ["Hf", "4i", 0.1894, 0, 0.6026], ["Ni", "4i", 0.2811, 0, 0.1478], ["Si", "4i", 0.3542, 0, 0.9358], ["Si", "4i", 0.4809, 0, 0.6184]], "relaxed_in": "r²SCAN", "before_relaxation": {"source": "a calculated one, made by putting other elements into a structure from the Materials Project or the Crystallography Open Database and relaxing it with the learned potential PET-OMat", "space_group": "C2/m", "cell": {"a": 9.68, "b": 3.881, "c": 9.382, "beta": 117.62}, "sites": [["Hf", "4i", 0.0019, 0, 0.1761], ["Hf", "4i", 0.1899, 0, 0.6022], ["Ni", "4i", 0.2811, 0, 0.1504], ["Si", "4i", 0.3548, 0, 0.937], ["Si", "4i", 0.48, 0, 0.6171]]}}, "notes_on_the_results": {"notes": ["The relaxed crystal is itself among the listed phases, one from Alexandria.", "No lower state came from starting with parallel or opposed spins."]}, "run_times": {"relaxation_and_ground_state": ["The learned potential PET-OMat, first guess at the structure, which DFT may not use (10 atoms): 9 s on 4 vCPUs (AMD EPYC).", "r²SCAN single point, 5 runs (10 atoms): from 16 s (240 k-points, light settings) to 18 s (64 k-points, spin-polarised) on 4 vCPUs (AMD EPYC), summing to 82 s.", "r²SCAN single point, 9 runs: from 8 s (10 atoms, 240 k-points, spin-polarised, light settings) to 28 s (20 atoms, 120 k-points, spin-polarised, light settings) on 16 vCPUs (AMD EPYC), summing to 2.5 min.", "r²SCAN relaxation (10 atoms, 288 k-points, 5 steps): 19 s on 16 vCPUs (AMD EPYC).", "r²SCAN single point with band energies (10 atoms, 300 k-points, bands at 432 k-points): 23 s on 16 vCPUs (AMD EPYC).", "r²SCAN single point with density of states (10 atoms, 144 k-points, 1,152-point k-mesh for the density of states): 17 s on 16 vCPUs (AMD EPYC).", "r²SCAN+SOC single point with density of states (10 atoms, 144 k-points, 1,152-point k-mesh for the density of states): 50 s on 16 vCPUs (AMD EPYC).", "Together these used 75 vCPU-minutes."]}}